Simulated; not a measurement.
{"formula": "Ca4NpN5", "space_group": "I4/m", "property": "band gap", "method": {"name": "HSE06, without phonons or spin–orbit coupling, but for the values that name the coupling", "program": "dft", "known_error": "In our three tests on gaps that end in an empty f level, HSE06 without spin–orbit coupling lay 0 to 1.1 eV above the measured optical gap."}, "notes": ["The change that spin–orbit coupling makes to the gap is from HSE06 made self-consistent with it.", "Coordinates of k are in the reciprocal axes of the conventional cell."], "values": {"band_gap_eV": 2.57, "gap_type": "direct", "valence_top_at": "zone-boundary point k = (1, 0, 0)", "conduction_bottom_at": "zone-boundary point k = (1, 0, 0)", "least_direct_gap_eV": 2.57, "band_gap_with_spin_orbit_eV": 2.18, "gap_type_with_spin_orbit": "indirect", "least_direct_gap_with_spin_orbit_eV": 2.36}, "structure": {"cell": {"a": 7.703, "c": 4.903}, "sites": [["Ca", "8h", 0.2029, 0.3982, 0], ["Np", "2a", 0, 0, 0], ["N", "2b", 0, 0, 0.5], ["N", "8h", 0.0797, 0.7445, 0]], "relaxed_in": "r²SCAN", "starting_structure": "a calculated one from the Alexandria database"}, "ground_state": {"method": "r²SCAN", "program": "dft", "energy_above_hull_meV_per_atom": 0, "band_gap_eV": 1.14, "band_gap_with_spin_orbit_eV": 0.84, "magnetic_order": "none"}, "run_times": {"this_property": ["HSE06 single point with band energies, 2 runs (10 atoms, bands at 3 k-points): 18 s (45 k-points) and 78 s (6×6×6 k-mesh) on 16 vCPUs.", "HSE06+SOC single point with band energies (10 atoms, 45 k-points, bands at 3 k-points): 82 s on 16 vCPUs (AMD EPYC).", "Together these used 47 vCPU-minutes."]}}